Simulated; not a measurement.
{"formula": "Lu5Re2C7", "space_group": "Cmmm", "property": "relaxed structure and formation energy", "method": {"name": "r²SCAN", "program": "dft", "known_error": "On alloys and other crystals with few anions or none in our tests, it missed measured formation enthalpies by 0.05 eV per atom and volumes by 1.5% on average. Its competing phases and elements may have used any of our builds. Put on one zero, their energies agreed within 0.13 meV per atom in nine of ten, but about one magnetic run in fifty ended in another state."}, "notes": ["A learned potential took the relaxation's first steps, and DFT finished it. No distortion of lower symmetry was looked for, except any that an order of spins or orbitals brings, so the crystal may be unstable against one.", "The values with spin–orbit coupling rest on a further run, with no atom moved. All the others leave it out.", "The hull is built from a list of measured and predicted phases of these elements, in the same method. Most of those were relaxed by a learned potential and then loosely by DFT, which in a few left the potential's cell as it was.", "In our tests the cohesive energies of 22 transition metals missed by 0.4 eV per atom on average, and a compound carries its elements' errors in proportion.", "The states at the Fermi level are averaged over about 0.1 eV.", "A label such as Lu1 counts that element's sites, in the structure's order.", "The formation energy is relative to hcp Lu (ferromagnetic in r²SCAN, unlike the real metal; the moments lower that metal by about 25 meV per Lu atom), hcp Re and graphite.", "Our list of phases has no other structure of this formula, so none was compared."], "structure": {"cell": {"a": 7.892, "b": 14.16, "c": 3.327}, "sites": [["Lu", "2a", 0, 0, 0], ["Lu", "8q", 0.2073, 0.3706, 0.5], ["Re", "4i", 0, 0.2158, 0], ["C", "2b", 0.5, 0, 0], ["C", "4e", 0.25, 0.25, 0], ["C", "4g", 0.3289, 0, 0], ["C", "4j", 0, 0.1227, 0.5]], "relaxed_in": "r²SCAN", "before_relaxation": {"source": "a calculated one from the Materials Project", "space_group": "Cmmm", "cell": {"a": 7.9, "b": 14.155, "c": 3.33}, "sites": [["Lu", "2a", 0, 0, 0], ["Lu", "8q", 0.2077, 0.3705, 0.5], ["Re", "4i", 0, 0.2158, 0], ["C", "2b", 0.5, 0, 0], ["C", "4e", 0.25, 0.25, 0], ["C", "4g", 0.3291, 0, 0], ["C", "4j", 0, 0.1225, 0.5]]}}, "values": {"formation_energy_eV_per_atom": -0.546, "energy_above_hull_meV_per_atom": 0, "cohesive_energy_eV_per_atom": 6.98, "band_gap_eV": 0.0, "states_at_fermi_level_per_eV_per_atom": 0.19, "unenhanced_sommerfeld_coefficient_mJ_per_K2_per_mol_of_atoms": 0.46, "density_g_per_cm3": 11.89, "volume_Å3_per_atom": 13.28, "magnetic_order": "none", "formation_energy_with_spin_orbit_eV_per_atom": -0.541, "band_gap_with_spin_orbit_eV": 0.0, "states_at_fermi_level_with_spin_orbit_per_eV_per_atom": 0.19, "dimensions_of_bonding": 3, "is_polar": false, "nearest_neighbours_Å": {"C–C": 1.35, "Re–C": 2.03, "Lu–C": 2.31}, "neighbours": {"Lu1": "6 C (4 at 2.41 and 2 at 2.60 Å), 2 Re at 3.06 Å and 10 Lu (2 at 3.33 and 8 at 3.39 Å) [LuC₆ octahedron]", "Lu2": "5 C (1 at 2.31, 2 at 2.41 and 2 at 2.49 Å), 4 Re (2 at 3.10 and 2 at 3.20 Å) and 6 Lu at 3.27 to 3.48 Å [2 more C at 2.97 Å]", "Re": "4 C (2 at 2.03 and 2 at 2.12 Å) and 9 Lu (1 at 3.06, 4 at 3.10 and 4 at 3.20 Å)", "C1": "2 C at 1.35 Å (180° apart)", "C2": "2 Re at 2.03 Å (180° apart) and 4 Lu at 2.41 Å", "C3": "1 C at 1.35 Å and 5 Lu (4 at 2.49 and 1 at 2.60 Å)", "C4": "2 Re at 2.12 Å and 4 Lu (2 at 2.31 and 2 at 2.41 Å)"}, "shortest_distances_of_other_pairs_Å": {"Re–Re": 3.33}, "lowest_mixture_of_other_formulas": [{"formula": "Lu2ReC2", "space_group": "Pnma", "share_of_atoms": 0.714, "formation_energy_eV_per_atom": -0.586, "structure_is_from": "the Materials Project"}, {"formula": "Lu4C7", "space_group": "P2_1/c", "share_of_atoms": 0.196, "formation_energy_eV_per_atom": -0.452, "structure_is_from": "the Materials Project"}, {"formula": "C", "share_of_atoms": 0.089}], "energy_above_that_mixture_meV_per_atom": -39}, "notes_on_the_results": {"notes": ["Through its 6 C, Lu1 shares edges with 10 Lu and 2 Re, and corners with 4 Re. Through its 5 C, Lu2 shares edges with 6 Lu and 2 Re, and corners with 5 Lu (Lu–C–Lu 167 to 180°) and 2 Re. Through its 4 C, Re shares edges with 5 Lu, and corners with 6 Lu and 4 Re (Re–C–Re 103 to 180°).", "The relaxed crystal is itself among the listed phases, one from the Materials Project, and the Materials Project or the COD lists a sample in its space group.", "No lower state came from starting with parallel or opposed spins."]}, "run_times": {"relaxation_and_ground_state": ["r²SCAN single point, 3 runs (14 atoms): from 12 s (63 k-points, spin-polarised) to 18 s (192 k-points, light settings) on 4 vCPUs (AMD EPYC), summing to 43 s.", "r²SCAN single point, 9 runs: from 11 s (14 atoms, 192 k-points, spin-polarised, light settings) to 21 s (28 atoms, 96 k-points, spin-polarised, light settings) on 16 vCPUs (AMD EPYC), summing to 2.2 min.", "r²SCAN relaxation (14 atoms, 216 k-points, 6 steps): 13 s on 16 vCPUs (AMD EPYC).", "r²SCAN single point with band energies (14 atoms, 240 k-points, bands at 226 k-points): 22 s on 16 vCPUs (AMD EPYC).", "r²SCAN single point with density of states (14 atoms, 135 k-points, 1,080-point k-mesh for the density of states): 16 s on 16 vCPUs (AMD EPYC).", "r²SCAN+SOC single point with density of states (14 atoms, 135 k-points, 1,080-point k-mesh for the density of states): 46 s on 16 vCPUs (AMD EPYC).", "Together these used 65 vCPU-minutes."]}}